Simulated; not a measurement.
{"formula": "BaAl2As2", "space_group": "P2_1/c", "property": "electric field gradients and quadrupole couplings", "method": {"name": "r²SCAN+rVV10", "program": "dft", "known_error": "In our tests on 74 crystals, 83 quadrupole couplings of various elements lay typically 10% from the measured ones, and within 25% four times in five, though small ones can be far off."}, "notes": ["The gradients are for atoms at rest. Vzz is the tensor's principal value of largest size. A coupling is the size of eQVzz/h, for the isotope's tabulated quadrupole moment Q (Stone, IAEA, INDC(NDS)-0833, 2021). A site's number counts its element's sites in the structure's order.", "The remaining notes are on the crystal's structure and ground state.", "The gap in r²SCAN+rVV10 is typically 20 to 30% too narrow, by our tests."], "caution": "Some of these results are doubtful; see the notes after them.", "values": {"sites": {"Ba": {"Vzz_1e21_V_per_m2": -3.55, "asymmetry": 0.32, "isotope": "137Ba", "quadrupole_coupling_size_MHz": 20.3, "highest_NQR_line_MHz": 10.3}, "Al1": {"Vzz_1e21_V_per_m2": -2.09, "asymmetry": 0.08, "isotope": "27Al", "quadrupole_coupling_size_MHz": 7.42, "highest_NQR_line_MHz": 2.22}, "Al2": {"Vzz_1e21_V_per_m2": -2.1, "asymmetry": 0.06, "isotope": "27Al", "quadrupole_coupling_size_MHz": 7.44, "highest_NQR_line_MHz": 2.23}, "As1": {"Vzz_1e21_V_per_m2": 4.46, "asymmetry": 0.56, "Vzz_axis": "at 44° to its shortest bond (to Al)", "isotope": "75As", "quadrupole_coupling_size_MHz": 33.5, "highest_NQR_line_MHz": 17.6}, "As2": {"Vzz_1e21_V_per_m2": 4.04, "asymmetry": 0.94, "Vzz_axis": "at 60° to its shortest bond (to Al)", "isotope": "75As", "quadrupole_coupling_size_MHz": 30.4, "highest_NQR_line_MHz": 17.3}}}, "structure": {"cell": {"a": 7.598, "b": 9.882, "c": 7.598, "beta": 115.22}, "sites": [["Ba", "4e", 0.0851, 0.096, 0.2771], ["Al", "4e", 0.4402, 0.7108, 0.8755], ["Al", "4e", 0.4413, 0.0062, 0.7662], ["As", "4e", 0.2315, 0.6827, 0.0545], ["As", "4e", 0.2895, 0.1172, 0.9644]], "relaxed_in": "r²SCAN+rVV10", "starting_structure": "a guess, made by putting other elements into another crystal's structure, and relaxing or resizing it with learned potentials"}, "ground_state": {"method": "r²SCAN+rVV10", "program": "dft", "energy_above_hull_meV_per_atom": 13, "magnetic_order": "none"}, "notes_on_the_results": {"notes": ["By Löwdin's projections, As1's p orbital along the axis of Vzz holds 1.23 electrons, and the two across it 1.34 each on average; As2's p orbital along the axis of Vzz holds 1.26 electrons, and the two across it 1.33 each on average. These counts move charge from anions to cations, so they compare only between sites with like neighbours, and to about 0.03 electron. In our tests an imbalance of under 0.2 electron followed the gradient poorly.", "Where the asymmetry is near 1, Vzz's sign and axis say little."]}, "run_times": {"this_property": ["r²SCAN+rVV10 single point with electric field gradients (20 atoms, 90 k-points): 19 s on 16 vCPUs (AMD EPYC).", "r²SCAN+rVV10 single point (20 atoms, 90 k-points): 21 s on 16 vCPUs (AMD EPYC).", "Together these used 11 vCPU-minutes."]}}